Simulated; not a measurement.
{"material": "amorphous Ta₀.₉La₀.₁O₂.₄ on 4H-SiC", "family": "amorphous insulators on GaN and silicon carbide", "design": {"channel": "4H-SiC", "host": "Ta", "guest": "La", "share": 0.1, "nitrogen": 0}, "what": "band alignment of amorphous Ta₀.₉La₀.₁O₂.₄ on 4H-SiC(0001)", "method": "The line-up is the mean of 10 stacks in r²SCAN, and the insulator's edges are the median of 6 vibrating cells in dielectric-dependent PBE0. All were quenched with the learned potential PET-MAD. The channel's edges are HSE06's, with spin–orbit coupling. The code is our DFT code, but for the channel's lattice and spin–orbit shift and the permittivity, which are VASP's. The interfaces are abrupt, with no interlayer. A stack has a gap if r²SCAN gives it over 0.3 eV at its one k-point. The others are averaged in, and the barriers are unsound if they are the majority. The optical permittivity is from r²SCAN in VASP.", "check_against_measurements": {"summary": "Barriers for holes were compared with 18 photoemission values from three groups, mostly of simple oxides on GaN. A change of insulator within one group's values was 0.63 eV off, against 1.03 eV for predicting no change, but among the metal oxides alone it was hardly better than predicting no change. Barriers for electrons failed the same check (1.6 eV off, no better than no change), and oxynitrides, the interface's own dipole and the other properties are unchecked.", "properties": {"barrier for holes": {"bar": "missed, with an error in a change of 0.63 eV, where 0.5 was allowed and predicting no change gives 1.03", "least_change_taken_as_resolved": "0.65 eV"}}, "failed": {"barrier for electrons": "an error in a change of 1.63 eV, against a bar of 0.50 and 1.60 for predicting no change"}}, "known_limit": "Against 12 measured cases on GaN and SiC, ten of this method's conduction edges were within about 0.8 eV, as often high as low. MgO's was about 3 eV too low, and that of an oxide of Al and Ti 1.5 eV too high. So a change in the barrier for electrons between insulators was no better than predicting none.", "caveats": ["By our own rule, a cell is partly crystallised if its cations' strongest Bragg peak is over half a perfect crystal's. Glassy ones have 0.15 to 0.4 of it, and some lie between.", "The hybrid's gaps of these glasses can miss those of real films by about 2 eV either way. Silica's is 9.9 eV against a measured 8.9 (Afanas'ev and Stesmans, 2000), and MgO's barriers on GaN are 2.3 eV for holes and 0.1 for electrons, against a measured 1.2 and 2.8 (Supardan and colleagues, 2019)."], "percent_of_stacks_with_a_gap": 100.0, "channel_gap_ev": 3.137, "values": {"electron_barrier_ev": 0.404, "hole_barrier_ev": 2.033, "insulator_gap_ev": 5.574, "density_g_cm3": 7.07, "optical_permittivity": 4.065}, "standard_errors_of_sampling": {"electron_barrier_ev": 0.097, "hole_barrier_ev": 0.097, "insulator_gap_ev": 0.078, "density_g_cm3": 0.098, "optical_permittivity": 0.071}, "partly_crystallised_but_counted_with_the_rest": {"stacks": "0 of 10", "cells_of_the_glass": "0 of 6"}, "definitions": "The barrier for holes is the channel's valence edge less the insulator's, and that for electrons is the insulator's conduction edge less the channel's. By our own rule, the glass's valence edge passes over one filled level for every 20 anions, which in oxides usually puts it 0.2 to 0.7 eV under the highest, and with nitrogen can put it further. Its conduction edge passes over up to as many empty levels that are spread over fewer than ten atoms.", "run_times": ["r²SCAN and HSE06 on the channel's crystal in our DFT code (8 atoms): 8 s on 16 vCPUs (Intel Xeon).", "melt, quench and vibrations of the glass with PET-MAD, 6 runs (102 atoms): 1,970 to 2,643 s each on 4 vCPUs (AMD EPYC).", "r²SCAN relaxation of the glass in our DFT code, 6 runs (102 atoms): 142 to 890 s each on 16 vCPUs (AMD EPYC, Intel Xeon).", "levels of the glass in our DFT code, once with HSE06 and twice with dielectric-dependent PBE0, 6 runs (102 atoms): 246 to 553 s each on 16 vCPUs (AMD EPYC).", "melt and quench of the insulator on the channel with PET-MAD, 10 runs (275 atoms): 1,286 to 1,705 s each on 16 vCPUs (AMD EPYC).", "r²SCAN relaxation of the stack in our DFT code, 10 runs (371 atoms): 244 to 424 s each on 16 vCPUs (AMD EPYC, Intel Xeon)."]}